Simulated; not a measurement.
{"formula": "Li4MnU3Se8", "space_group": "R-3m", "property": "Bader charges", "method": {"name": "r²SCAN, with Bader's analysis of the density", "program": "our DFT code", "known_error": "In our tests on over 100 crystals, our DFT code's and VASP's mean charges of an element differed by 0.01 e in the median, and by about 0.3 e at most, in perchlorates, where our DFT code's match a calculation with all the electrons."}, "notes": ["A Bader charge is not an oxidation state: in a salt it's usually smaller, and in an alloy it also counts how the atoms share the space.", "Our own script averages the atoms' charges, and gives any maximum of the density on a bond between two like atoms of a non-metal or metalloid to those atoms.", "Electrons between the atoms, as in an electride, count as an atom's unless the density has a maximum there.", "The values leave out spin–orbit coupling.", "The remaining notes are on the crystal's structure and ground state.", "A partly filled 5f shell has several states in r²SCAN, and a calculation can end in one that is up to 0.1 eV per atom above the lowest, with another gap and another ranking of the magnetic orders.", "The ground state's moments on uranium are the spins alone, without the orbital moments that spin–orbit coupling brings. The real moments on uranium, and their order, may be quite different, or they may vanish.", "r²SCAN puts the filled 5f levels of uranium too high and the empty ones too low, which can close a gap, and then makes its magnetic order unreliable.", "Without a U, r²SCAN can turn an insulating sulfide or selenide with moments into a metal, as r²SCAN did GaV₄S₈ in our tests, though most such metals had no gap in HSE06 either.", "r²SCAN can give a metal moments that are too large, or that the real one lacks, and can choose the wrong order."], "caution": "The crystal's structure or ground state is in some doubt; see the notes after the results.", "values": {"mean_charges_e": {"Li": 0.91, "Mn": 1.2, "U": 1.86, "Se": -1.3}, "mean_basin_volumes_Å3": {"Li": 4.1, "Mn": 13.4, "U": 21.4, "Se": 34.9}}, "structure": {"cell": {"a": 8.138, "c": 19.512}, "sites": [["Li", "3a", 0, 0, 0], ["Li", "9e", 0.5, 0, 0], ["Mn", "3b", 0, 0, 0.5], ["U", "9d", 0.5, 0, 0.5], ["Se", "6c", 0, 0, 0.2532], ["Se", "18h", 0.1617, 0.8383, 0.5834]], "relaxed_in": "r²SCAN", "starting_structure": "a calculated one from the Alexandria database"}, "ground_state": {"method": "r²SCAN", "program": "our DFT code", "energy_above_hull_meV_per_atom": 8, "magnetic_order": "ferrimagnetic", "kind_of_order_is_decided_in_this_method": false}, "notes_on_the_results": {"notes": ["The remaining notes are on the crystal's structure and ground state.", "The magnetic order is undecided, since the lowest states are too close to rank with confidence.", "The Mn ions lie on a symmetry axis and, by a rough count from the net moment, may have their d level partly filled, and no run started from a Jahn–Teller distortion that alternates from ion to ion. So r²SCAN could have missed a gap that needs such a distortion, or an order of the orbitals or charges."]}, "run_times": {"this_property": ["Our DFT code, r²SCAN single point with Bader charges (16 atoms, 676 k-points, spin-polarised): 3.2 min on 16 vCPUs (Intel Xeon)."]}}